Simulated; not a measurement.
{"formula": "Gd3Sc5O12", "space_group": "Ia-3d", "property": "band gap", "method": {"name": "HSE06, without phonons or spin–orbit coupling", "program": "dft", "known_error": "In our tests on crystals other than halides to which it gave 4 to 6 eV, HSE06 missed 14 measured band gaps by 0.4 eV on average, nearly always too narrow, and 28 edges of absorption by as much, either way."}, "notes": ["HSE06's band edges were sought on its k-mesh, at points where the ground state's bands lie at or near their edges, and where its own levels pointed to a narrower gap. So a place that symmetry doesn't fix is usually taken from those bands, and is only rough.", "HSE06 with spin–orbit coupling isn't set up here for magnets.", "Coordinates of k are in the reciprocal axes of the conventional cell.", "The remaining notes are on the crystal's structure and ground state.", "r²SCAN can choose the wrong magnetic order, or give one to a crystal that really has none."], "caution": "The crystal's structure or ground state is in some doubt; see the notes after the results.", "structure": {"cell": {"a": 12.865}, "sites": [["Gd", "24c", 0.125, 0, 0.25], ["Sc", "16a", 0, 0, 0], ["Sc", "24d", 0.375, 0, 0.25], ["O", "96h", 0.0248, 0.059, 0.6516]], "relaxed_in": "r²SCAN", "starting_structure": "a calculated one from the Alexandria database"}, "values": {"band_gap_eV": 5.54, "gap_type": "indirect, but nearly direct", "valence_top_at": "near k = (0.42, 0, 0)", "conduction_bottom_at": "Γ", "least_direct_gap_eV": 5.57, "least_direct_gap_at": "Γ", "band_gap_with_spin_orbit_eV": null}, "ground_state": {"method": "r²SCAN", "program": "dft", "energy_above_hull_meV_per_atom": 91, "band_gap_eV": 4.39, "magnetic_order": "antiferromagnetic", "kind_of_order_is_decided_in_this_method": false}, "notes_on_the_results": {"notes": ["At their nearest, the two edges' k-points lie 0.21 Å⁻¹ apart.", "The remaining notes are on the crystal's structure and ground state.", "The magnetic order is undecided, since the lowest states are too close to rank with confidence.", "The gap depends on the order: in r²SCAN and on the same k-points, another state, with a net moment of 7.0 μB per formula unit, has a gap that is 0.07 eV narrower."]}, "run_times": {"this_property": ["HSE06 single point with band energies (80 atoms, 2×2×2 k-mesh, bands at 1 k-point, spin-polarised): 4.0 min on 32 vCPUs (AMD EPYC)."]}}